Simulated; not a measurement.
{"title": "A matched pair for the selective deposition of Cu: Cu(dmap)₂, with SiMe₃(NMe₂) as the inhibitor, on Cu(111) and on SiOCH", "precursor": "Cu(dmap)₂ [bis(1-dimethylamino-2-propoxo)copper]", "inhibitor": "SiMe₃(NMe₂) [(dimethylamino)trimethylsilane]", "co-reactant": "H₂ [hydrogen]", "series": ["Selective deposition: each precursor, after SiMe₃(NMe₂) [(dimethylamino)trimethylsilane], on two surfaces. The first is bare Cu(111), and the second is methylated amorphous SiO₂ (a model of SiOCH), with 2.8 Si–CH₃ and 1.4 OH per nm²"], "method": "Plane-wave PAW DFT, on periodic slabs. Learned potentials quenched any glass and proposed the poses and paths, and r²SCAN+rVV10 refined the lowest, so it gives the structures, bond lengths and charges. The other functionals' energies are single points on those structures, with hybrids only where the slab has a gap. A lower pose or path may exist, and only a few sorts of first reaction were searched. On a layer those were up to three sorts at what is left of the surface, and one attack on the inhibitor.", "known_errors": "Such calculations failed our test of whether they predict a measured selectivity. A kinetic rule, which we fixed beforehand, turned their energies into a call of growth on one surface, on the other, or with no selectivity. It was right for 22 of 50 published cases (44%), where always saying “no selectivity” is right for 25. Of the 25 selective cases it got 6 and had 3 backwards, and it called 9 of the other 25 selective. Where all the functionals agreed it was right for 19 of 38. On 24 further cases it got 11, as does that same guess. This tests the slabs, the energies and that rule together, and says nothing of any one energy's accuracy. The simpler comparisons of rates that are given here weren't tested themselves, and neither they nor the methods' agreement should be read as a forecast of whether or where a film grows. Each surface is one small, ideal patch, which is taken to stay as it is. A rate is that of the most reactive site that was found, however scarce, so a face with few such sites can seem as reactive as one with many. Steps, grain boundaries, dirt, later reactions, the precursor's decomposition in the gas and the growth of nuclei are left out, so a ratio of first steps' rates isn't a film's selectivity. This method's transition states missed our check against measurements: r²SCAN+rVV10 put 18 of 19, mostly of small molecules on silicon and metals, lower against the gas than experiments do, and was off by 0.38 eV on average (76% of their mean size, or 3.7 decades in a rate at 250 °C), and rev-vdW-DF2 by 0.30 eV (59%). A second check judged r²SCAN+rVV10's mean errors by pass marks that we fixed beforehand. Its measurements are mostly of small molecules, and its desorptions mostly of weakly bound ones, near 200 K. The 55 free-energy barriers to desorption from metals were 22% off, mostly too high, which passes, but is no better than guessing one value for all (rev-vdW-DF2 was 30% off, mostly too low, and misses). Without Au and Ag r²SCAN+rVV10's error is 32%, which would miss. The 31 on bare oxides and graphite were 18% off, which passes (rev-vdW-DF2 was 29% off, and misses). The 20 prefactors of desorption were 1.5 decades off, mostly too high, which only just passes, but is no better than guessing one value for all. The 16 free-energy barriers to a first reaction on metals were 26% off, mostly too low, which misses (rev-vdW-DF2 was 26% off, mostly too low, and misses). The 14 free-energy barriers to a layer's decomposition on metals were 51% off, mostly too high, which misses, and is no better than guessing one value for all (rev-vdW-DF2 was 50% off, and misses). The worst was four times too high, in a perfect layer that left its fragments no free site, and 3 more layers gave no value. The 10 chances that a precursor reacts at a collision were 4.2 decades off, too high in 8, which misses, and is no better than guessing one value for all (rev-vdW-DF2 was 4.0 decades off, too high in 8, and misses). About half of those references are our estimates from the dose that saturates a face, whereas the calculation is for its best site. The 12 chances that H₂ or CH₄ reacts at a collision with a metal were 1.6 decades off, too high in 12, which passes (rev-vdW-DF2 was 1.0 decades off, too high in 10, and passes). The 43 full layers' densities were 27% off, which misses. On metals the outcome was right for 42 of 43 molecules that react on heating, and 18 of 27 that leave whole, which misses. Another 5 of its slowest cases hadn't ended. No rate was checked for a precursor of Mo, Ru or Hf, on a native oxide, or for any precursor on a layer. The SiOCH slab may not be in its lowest form. ", "definitions": "Energies are electronic ones, in eV, with no zero-point term. A binding energy, a top and a reaction energy count from the surface and the molecule apart, and are negative where they lie lower. A reaction's top is its highest saddle, or what stands in for one, and its products may lie higher still. Its barrier is that top above the whole molecule's bound state, as it's given. No barrier was searched between that state and the gas or a path's start, so the desorption barrier is taken as the binding's size. A reaction's values are those of the site where its path was followed, and its product may lie lower at another. A table of the fastest reaction's rates takes each method's own fastest at each temperature. But on a layer each reaction's way in from the gas was followed too, and gives the top where it's the harder step. A layer's loss counts from the intact layer, with any co-reactant apart. It's that of one of the better-held molecules, so a weaker one may go sooner, and the last ones later. A method that has no value for it is given r²SCAN+rVV10's in the fates. Those and the uptakes are a freshly dosed layer's, before any co-reactant. A star marks what is bound to the surface, and ·H a molecule or ligand that has taken up a hydrogen.", "rates": {"about": "Rates are by transition-state theory, from each named method's energies on r²SCAN+rVV10's structures, with a value for each temperature. The spread is the range of the methods' logarithms. rev-vdW-DF2 and optB88-vdW are close kin, so their agreement shows little. Gases are ideal, with their translation, rigid rotation, symmetry number and spin. Calculated vibrations are r²SCAN+rVV10's harmonic ones, of the whole molecule and of the surface's light atoms that it engages. A small imaginary one counts as real, and any under 50 cm⁻¹ is raised to that. Estimated vibrations come from a rule of ours, which turns a gas's rigid motions into soft vibrations and is fitted to calculated ones, so their prefactors are only typical ones. On 919 calculated states, most of them outside that fit, it misses the free energy's thermal part by 12% on average (about 13-fold in a rate at 280 °C), and by far more with bulky ligands, so it's shifted to match a like calculated state where there is one. For a bulky precursor that is bonded or reacting on an insulator's layer, that shift instead comes from fits of ours to how tightly its structure is held, made on about 4,000 calculated states. With each face left out in turn, they miss those states' thermal part by 5% on average (about threefold in a rate at 250 °C). They're less sure in the most crowded states, and at a top that is no saddle. Every site is taken to cover 0.2 nm², to match the calculated one, to ignore its neighbours and to trap each molecule that strikes it while it's empty. Desorption follows from that by detailed balance. “At once” marks a constant over kT/h, about 10¹³ s⁻¹, where this theory fails and no spread is given. A reaction's rate is how fast an unreacted site is converted for good, if that were its only reaction. A product can fall back until its by-product leaves, or until a further step uses it up, which is assumed to take a second. Only the time that a site spends unreacted is counted, so a rate can exceed that step's. A layer's group that leaves as a molecule counts as lost only once it's in the gas. An H atom that splits off an arriving molecule on a metal is assumed not to return. The rate includes the wait for a molecule, so it can't exceed the collisions, and methods that all reach that limit may still differ on the barrier. Tunnelling, other conformers and a weakly bound molecule's free gliding are left out, so the spread isn't the whole error. These are single steps on an ideal face, and not rates of growth.", "celsius": [150, 250, 350], "pressures_Pa": {"precursor": 10, "inhibitor": 100, "co-reactant": 100}}, "surfaces": {"Cu(111)": {"is": "bare Cu(111)", "work_function_eV": {"r²SCAN+rVV10": 4.94}}, "SiOCH": {"is": "methylated amorphous SiO₂ (a model of SiOCH), with 2.8 Si–CH₃ and 1.4 OH per nm²", "note": "This is one patch of 1.5 nm² of one glass, whose sites differ from each other and from other patches'. It has strained small rings, and hollows about 5 Å deep. Its methyls are all on top, where a real low-k film also has them inside, and often pores.", "slab's_band_edges_from_the_vacuum_eV": {"r²SCAN+rVV10": {"highest_filled": -7.73, "lowest_empty": -1.43}, "HSE06-D3(BJ)": {"highest_filled": -8.57, "lowest_empty": -1.24}}}}, "precursor_on_the_clean_surfaces": {"Cu(111)": {"cell": "1.48 nm², 108 atoms before the gas, 3×3 k-points and 540 eV", "doubts": ["Some of these results are doubtful; see the notes after them."], "whole_molecule": {"held_by": "2 bonds between its O and the face's Cu and 2 bonds between its Cu and the face's Cu", "shortest_distances_Å": {"its O to the face's Cu": 2.02, "its Cu to the face's Cu": 2.55}, "its_most_stretched_bond": "Cu–N, by 16%", "bader_charge_of_the_bound_molecule_e": -0.39, "binding_energy_eV": {"r²SCAN+rVV10": -2.65, "rev-vdW-DF2": -2.21, "optB88-vdW": -2.45, "spread": "0.44 eV (17%)"}, "vibrations": "calculated", "desorption": {"log10_prefactor_per_second_at_250_C": 18.5, "log10_rate_constant_per_second": {"r²SCAN+rVV10": [-12.7, -6.7, -2.7], "rev-vdW-DF2": [-7.4, -2.4, 0.9], "optB88-vdW": [-10.3, -4.7, -1.0], "spread": [5.3, 4.3, 3.6]}}}, "fastest_reaction_by_r²SCAN+rVV10_at_250_C": {"equation": "Cu(dmap)₂ → Cu(dmap)* + dmap*", "doubts": ["Some of these results are doubtful; see the notes after them."], "sort": "scission of its Cu–dmap bond", "lengths_at_its_top_Å": {"Cu–O, parting": 2.45, "Cu–N, parting": 2.14}, "bader_charge_of_the_gas's_atoms_at_its_end_e": -0.77, "barrier_eV": {"r²SCAN+rVV10": 0.47, "rev-vdW-DF2": 0.53, "optB88-vdW": 0.54, "spread": "0.07 eV (15%)"}, "top_eV": {"r²SCAN+rVV10": -2.18, "rev-vdW-DF2": -1.68, "optB88-vdW": -1.91, "spread": "0.50 eV (23%)"}, "reaction_energy_eV": {"r²SCAN+rVV10": -3.13, "rev-vdW-DF2": -2.56, "optB88-vdW": -2.79, "spread": "0.57 eV (18%)"}, "vibrations": "calculated", "log10_prefactor_per_second_at_250_C": 12.9, "notes_on_the_results": {"doubts": ["By r²SCAN+rVV10 at 250 °C its product mostly falls back, so its rate rests on the assumed further step, and would be higher if that is quicker, as when its parts move apart on the metal or one of them desorbs.", "One of its bonds parts where no saddle was located, so its saddle is that of another stage.", "Its reaction energy is that of a lower form of the product, to which no way was calculated."]}}, "log10_rate_of_the_fastest_reaction_per_site_per_second": {"r²SCAN+rVV10": [4.1, 3.6, 4.0], "rev-vdW-DF2": [3.3, 3.7, 4.1], "optB88-vdW": [3.1, 3.4, 4.1], "spread": [1.0, 0.3, 0.1]}, "other_reactions": [{"equation": "Cu(dmap)₂ → C₁₀H₂₃CuN₂O₂* + H*, by C–H scission", "doubts": ["Some of these results are doubtful; see the notes after them."], "r²SCAN+rVV10": {"top_eV": -1.59, "reaction_energy_eV": -2.31}, "notes_on_the_results": {"doubts": ["Its reaction energy is that of a lower form of the product, to which no way was calculated."]}}], "notes_on_the_results": {"doubts": ["The lowest pose, at -2.88 eV in r²SCAN+rVV10, has one of the molecule's own bonds open. It isn't taken as the bound molecule, as a reaction's path opens such a bond on its way. That can be easy, and a molecule that settles in that pose is held more firmly, and may face higher barriers, than is given."]}}, "SiOCH": {"cell": "1.45 nm², 109 atoms before the gas, 1×1 k-points and 540 eV", "whole_molecule": {"held_by": "1 hydrogen bond between its O and the face's H", "shortest_distances_Å": {"its O to the face's H": 1.41}, "bader_charge_of_the_bound_molecule_e": 0.09, "binding_energy_eV": {"r²SCAN+rVV10": -1.38, "rev-vdW-DF2": -1.29, "optB88-vdW": -1.66, "HSE06-D3(BJ)": -1.53, "ωB97M-V": -1.43, "spread": "0.37 eV (27%)"}, "vibrations": "calculated", "desorption": {"log10_prefactor_per_second_at_250_C": 19.1, "log10_rate_constant_per_second": {"r²SCAN+rVV10": [3.6, 6.6, 8.6], "rev-vdW-DF2": [4.7, 7.4, 9.3], "optB88-vdW": [0.3, 3.9, 6.4], "HSE06-D3(BJ)": [1.9, 5.2, 7.4], "ωB97M-V": [3.0, 6.1, 8.2], "spread": [4.4, 3.5, 2.9]}}}, "fastest_reaction_by_r²SCAN+rVV10_at_250_C": {"equation": "O–H* + Cu(dmap)₂ → O–Cu(dmap)* + Hdmap", "sort": "exchange of its dmap with the face's O–H", "lengths_at_its_top_Å": {"O–H, parting": 1.6, "H–O, forming": 1.0, "Cu–O, forming": 2.12}, "barrier_eV": {"r²SCAN+rVV10": 0.4, "rev-vdW-DF2": 0.45, "optB88-vdW": 0.42, "HSE06-D3(BJ)": 0.44, "ωB97M-V": 0.29, "spread": "0.16 eV (40%)"}, "top_eV": {"r²SCAN+rVV10": -0.99, "rev-vdW-DF2": -0.85, "optB88-vdW": -1.24, "HSE06-D3(BJ)": -1.09, "ωB97M-V": -1.14, "spread": "0.39 eV (39%)"}, "reaction_energy_with_the_by_product_in_the_gas_eV": {"r²SCAN+rVV10": 0.06, "rev-vdW-DF2": 0.0, "optB88-vdW": -0.16, "HSE06-D3(BJ)": -0.18, "ωB97M-V": -0.08, "spread": "0.24 eV"}, "desorption_barrier_of_the_by_product_eV": {"r²SCAN+rVV10": 1.18, "rev-vdW-DF2": 0.95, "optB88-vdW": 1.2, "HSE06-D3(BJ)": 1.05, "ωB97M-V": 1.23, "spread": "0.28 eV (24%)"}, "vibrations": "calculated", "log10_prefactor_per_second_at_250_C": 12.7}, "log10_rate_of_the_fastest_reaction_per_site_per_second": {"r²SCAN+rVV10": [2.7, 3.4, 3.5], "rev-vdW-DF2": [3.7, 3.7, 3.2], "optB88-vdW": [2.1, 4.1, 4.1], "HSE06-D3(BJ)": [3.7, 4.1, 4.1], "ωB97M-V": [3.6, 4.1, 4.0], "spread": [1.6, 0.7, 0.9]}}}, "inhibitor_on_the_clean_surfaces": {"Cu(111)": {"cell": "0.88 nm², 64 atoms before the gas, 4×4 k-points and 510 eV", "whole_molecule": {"held_by": "no bond or hydrogen bond, going by distances", "shortest_distances_Å": {"its N to the face's Cu": 2.36}, "its_most_stretched_bond": "Si–N, by 4%", "bader_charge_of_the_bound_molecule_e": 0.0, "binding_energy_eV": {"r²SCAN+rVV10": -0.93, "rev-vdW-DF2": -0.66, "optB88-vdW": -0.81, "spread": "0.27 eV (29%)"}, "vibrations": "calculated", "desorption": {"log10_prefactor_per_second_at_250_C": 18.0, "log10_rate_constant_per_second": {"r²SCAN+rVV10": [7.8, 9.7, 11.0], "rev-vdW-DF2": [11.0, 12.4, "at once"], "optB88-vdW": [9.2, 10.9, 12.0], "spread": [3.2, 2.7, null]}}}, "fastest_reaction_by_r²SCAN+rVV10_at_250_C": {"equation": "SiMe₃(NMe₂) → C₅H₁₄NSi* + H*, by C–H scission", "doubts": ["Some of these results are doubtful; see the notes after them."], "sort": "scission of one of its C–H bonds", "lengths_at_its_top_Å": {"C–H, parting": 2.1}, "bader_charge_of_the_gas's_atoms_at_its_end_e": -0.26, "barrier_eV": {"r²SCAN+rVV10": 0.96, "rev-vdW-DF2": 0.87, "optB88-vdW": 0.94, "spread": "0.09 eV (9%)"}, "top_eV": {"r²SCAN+rVV10": 0.03, "rev-vdW-DF2": 0.21, "optB88-vdW": 0.13, "spread": "0.18 eV"}, "reaction_energy_eV": {"r²SCAN+rVV10": -0.37, "rev-vdW-DF2": -0.09, "optB88-vdW": -0.17, "spread": "0.28 eV (76%)"}, "vibrations": "calculated", "log10_prefactor_per_second_at_250_C": 13.2, "notes_on_the_results": {"doubts": ["By r²SCAN+rVV10 at 250 °C its H could return within a second, so its rate holds only if that H is carried off."]}}, "log10_rate_of_the_fastest_reaction_per_site_per_second": {"r²SCAN+rVV10": [0.8, 0.7, 0.7], "rev-vdW-DF2": [-1.3, -1.0, -0.8], "optB88-vdW": [-0.3, -0.2, -0.1], "spread": [2.1, 1.7, 1.5]}, "other_reactions": [{"equation": "SiMe₃(NMe₂) → SiMe₃* + NMe₂*", "r²SCAN+rVV10": {"top_eV": 0.87, "reaction_energy_eV": -0.45}}]}, "SiOCH": {"cell": "1.45 nm², 109 atoms before the gas, 1×1 k-points and 540 eV", "whole_molecule": {"held_by": "1 hydrogen bond between its N and the face's H", "shortest_distances_Å": {"its N to the face's H": 1.68}, "bader_charge_of_the_bound_molecule_e": 0.08, "binding_energy_eV": {"r²SCAN+rVV10": -0.84, "rev-vdW-DF2": -0.79, "optB88-vdW": -0.98, "HSE06-D3(BJ)": -0.88, "ωB97M-V": -0.82, "spread": "0.19 eV (23%)"}, "vibrations": "calculated", "desorption": {"log10_prefactor_per_second_at_250_C": 18.2, "log10_rate_constant_per_second": {"r²SCAN+rVV10": [9.3, 11.0, 12.2], "rev-vdW-DF2": [9.9, 11.5, 12.6], "optB88-vdW": [7.6, 9.7, 11.0], "HSE06-D3(BJ)": [8.8, 10.6, 11.8], "ωB97M-V": [9.5, 11.2, 12.3], "spread": [2.3, 1.8, 1.6]}}}, "fastest_reaction_by_r²SCAN+rVV10_at_250_C": {"equation": "O–H* + SiMe₃(NMe₂) → O–SiMe₃* + HNMe₂", "sort": "exchange of its NMe₂ with the face's O–H", "lengths_at_its_top_Å": {"O–H, parting": 1.65, "H–N, forming": 1.05, "Si–O, forming": 2.31}, "barrier_eV": {"r²SCAN+rVV10": 0.56, "rev-vdW-DF2": 0.52, "optB88-vdW": 0.49, "HSE06-D3(BJ)": 0.58, "ωB97M-V": 0.5, "spread": "0.09 eV (16%)"}, "top_eV": {"r²SCAN+rVV10": -0.28, "rev-vdW-DF2": -0.27, "optB88-vdW": -0.49, "HSE06-D3(BJ)": -0.3, "ωB97M-V": -0.32, "spread": "0.22 eV (79%)"}, "reaction_energy_with_the_by_product_in_the_gas_eV": {"r²SCAN+rVV10": -1.0, "rev-vdW-DF2": -0.93, "optB88-vdW": -1.06, "HSE06-D3(BJ)": -1.07, "ωB97M-V": -1.02, "spread": "0.14 eV (14%)"}, "desorption_barrier_of_the_by_product_eV": {"r²SCAN+rVV10": 0.41, "rev-vdW-DF2": 0.4, "optB88-vdW": 0.57, "HSE06-D3(BJ)": 0.46, "ωB97M-V": 0.45, "spread": "0.17 eV (41%)"}, "vibrations": "calculated", "log10_prefactor_per_second_at_250_C": 11.9}, "log10_rate_of_the_fastest_reaction_per_site_per_second": {"r²SCAN+rVV10": [0.6, 0.3, 0.0], "rev-vdW-DF2": [0.5, 0.2, 0.0], "optB88-vdW": [3.0, 2.2, 1.7], "HSE06-D3(BJ)": [0.8, 0.4, 0.2], "ωB97M-V": [1.1, 0.6, 0.4], "spread": [2.5, 2.0, 1.7]}}}, "inhibitor_layers": {"Cu(111)": {"form": "a layer of SiC₅H₁₄N from SiMe₃(NMe₂), held by C–Cu bonds (SiMe₃(NMe₂) → SiC₅H₁₄N* + ½ H₂)", "height_Å": 6.2, "bonds_to_the_face": {"C–Cu": {"for_each_molecule": 1.5, "mean_Å": 2.17}, "N–Cu": {"for_each_molecule": 0.2, "mean_Å": 2.19}}, "share_of_the_face_hidden_from_above": 0.98, "widest_opening_from_above_Å": 0.5, "widest_opening_with_one_missing_Å": 5.2, "energy_of_adding_the_first_eV": {"r²SCAN+rVV10": -0.1, "rev-vdW-DF2": 0.21, "optB88-vdW": 0.15, "spread": "0.31 eV (310%)"}, "notes_on_the_results": {"doubts": ["By r²SCAN+rVV10 this form wouldn't be taken up in 100 s at 100 Pa and then stay for a second, between 100 and 300 °C, so the layer may not form.", "At 200 °C, with the inhibitor at 100 Pa and what it gives off at 0.1 Pa, this layer's free energy is about 2.2 eV a cell above that of the clean face, by r²SCAN+rVV10 and a lone molecule's thermal terms. So it would fill only with more of the inhibitor, or less of that gas."]}}, "SiOCH": {"form": "a layer of SiC₃H₉ from SiMe₃(NMe₂), held by Si–O bonds, in place of some of the face's H (SiMe₃(NMe₂) + H* → SiC₃H₉* + C₂H₇N)", "doubts": ["Some of these results are doubtful; see the notes after them."], "molecules_in_the_cell": 1, "molecules_per_nm2": 0.7, "height_Å": 3.1, "bonds_to_the_face": {"Si–O": {"for_each_molecule": 1.0, "mean_Å": 1.65}}, "share_of_the_face_hidden_from_above": 0.2, "widest_opening_from_above_Å": 10.4, "face's_protons_left_in_the_cell": {"O–H": 1}, "energy_of_adding_the_first_eV": {"r²SCAN+rVV10": -1.0, "rev-vdW-DF2": -0.94, "optB88-vdW": -1.09, "HSE06-D3(BJ)": -1.1, "ωB97M-V": -1.03, "spread": "0.16 eV (16%)"}, "loss_by_H₂": {"equation": "C₃H₉Si* + H₂ → C₃H₁₀Si + H*", "top_eV": {"r²SCAN+rVV10": 2.55, "rev-vdW-DF2": 2.48, "optB88-vdW": 2.53, "HSE06-D3(BJ)": 2.57, "ωB97M-V": 2.67, "spread": "0.19 eV (7%)"}, "reaction_energy_with_the_by_product_in_the_gas_eV": {"r²SCAN+rVV10": 1.37, "rev-vdW-DF2": 1.31, "optB88-vdW": 1.5, "HSE06-D3(BJ)": 1.38, "ωB97M-V": 1.38, "spread": "0.19 eV (14%)"}, "vibrations": "calculated", "log10_rate_per_molecule_per_second": {"r²SCAN+rVV10": [-27.3, -21.4, -17.4], "rev-vdW-DF2": [-26.5, -20.7, -16.8], "optB88-vdW": [-27.1, -21.2, -17.2], "HSE06-D3(BJ)": [-27.5, -21.5, -17.5], "ωB97M-V": [-28.8, -22.6, -18.4], "spread": [2.3, 1.9, 1.6]}}, "notes_on_the_results": {"doubts": ["The layer that we call full hides 20% of the face, not counting the face's own groups, and has an opening 10.4 Å wide. One more molecule can be added, and only our criterion on its energy stops the layer there."]}}}, "precursor_on_a_full_layer": {"Cu(111)": "It wasn't calculated, since this layer isn't shown to stay at any of these temperatures, by any of the methods.", "SiOCH": {"cell": "1.45 nm², with 121 atoms in the slab and its layer, 1×1 k-points and a cutoff of 540 eV", "whole_molecule": {"held_by": "no bond or hydrogen bond, going by distances", "shortest_distances_Å": {"its Cu to the face's H": 2.62}, "height_of_its_Cu_above_the_undisturbed_layer's_highest_heavy_atom_Å": 0.2, "bader_charge_of_the_bound_molecule_e": 0.03, "binding_energy_eV": {"r²SCAN+rVV10": -0.88, "rev-vdW-DF2": -0.79, "optB88-vdW": -1.21, "HSE06-D3(BJ)": -0.98, "ωB97M-V": -1.0, "spread": "0.42 eV (48%)"}, "vibrations": "estimated", "desorption": {"log10_prefactor_per_second_at_250_C": 19.0, "log10_rate_constant_per_second": {"r²SCAN+rVV10": [9.9, 11.6, 12.8], "rev-vdW-DF2": [11.0, 12.5, "at once"], "optB88-vdW": [6.0, 8.5, 10.2], "HSE06-D3(BJ)": [8.6, 10.7, 12.0], "ωB97M-V": [8.5, 10.5, 11.9], "spread": [5.0, 4.0, null]}}}, "fastest_reaction_by_r²SCAN+rVV10_at_250_C": {"equation": "O–H* + Cu(dmap)₂ → O–Cu(dmap)* + Hdmap", "sort": "exchange of its dmap with the face's O–H", "lengths_at_its_top_Å": {"O–H, parting": 1.42, "H–O, forming": 1.06, "Cu–O, forming": 2.37}, "barrier_eV": {"r²SCAN+rVV10": 0.6, "rev-vdW-DF2": 0.63, "optB88-vdW": 0.6, "HSE06-D3(BJ)": 0.61, "ωB97M-V": 0.55, "spread": "0.08 eV (13%)"}, "top_eV": {"r²SCAN+rVV10": -0.28, "rev-vdW-DF2": -0.16, "optB88-vdW": -0.6, "HSE06-D3(BJ)": -0.38, "ωB97M-V": -0.45, "spread": "0.44 eV (157%)"}, "reaction_energy_with_the_by_product_in_the_gas_eV": {"r²SCAN+rVV10": 0.72, "rev-vdW-DF2": 0.64, "optB88-vdW": 0.4, "HSE06-D3(BJ)": 0.46, "ωB97M-V": 0.54, "spread": "0.32 eV (44%)"}, "desorption_barrier_of_the_by_product_eV": {"r²SCAN+rVV10": 1.26, "rev-vdW-DF2": 0.98, "optB88-vdW": 1.22, "HSE06-D3(BJ)": 1.09, "ωB97M-V": 1.32, "spread": "0.34 eV (27%)"}, "vibrations": "calculated and estimated", "log10_prefactor_per_second_at_250_C": 12.3}, "log10_rate_of_the_fastest_reaction_per_site_per_second": {"r²SCAN+rVV10": [-4.7, -3.1, -2.0], "rev-vdW-DF2": [-3.7, -2.4, -2.1], "optB88-vdW": [-0.9, 0.0, 0.6], "HSE06-D3(BJ)": [-1.5, -0.6, -0.4], "ωB97M-V": [-2.5, -1.3, -0.5], "spread": [3.8, 3.1, 2.7]}, "other_reactions": [{"equation": "O–[C₃H₉Si]* + Cu(dmap)₂ → O–Cu(dmap)* + [C₃H₉Si]dmap, where the inhibitor's group is in square brackets", "r²SCAN+rVV10": {"top_eV": 0.63, "reaction_energy_with_the_by_product_in_the_gas_eV": 0.6}}]}}, "precursor_on_a_layer_with_one_molecule_missing": {"Cu(111)": "It wasn't calculated, since this layer isn't shown to stay at any of these temperatures, by any of the methods.", "SiOCH": "The cell holds one molecule, so this is the clean surface."}, "comparison": {"about": "These are calculated steps on ideal slabs, and no forecast of whether or where a film grows, even where the methods agree. A rule that we built on such steps called 22 of 50 published cases of selective deposition rightly (44%), where always saying “no selectivity” gets 25. What follows comes from the same states as the rates above. The precursor's uptake is how often an empty site gains it for at least a second. Where the bound molecule stays that long, every collision is assumed to count, less any that a calculated saddle before that state turns back. Otherwise it's the collisions times the chance of its likeliest reaction that leaves its central atom there. It has a range where a product can fall back or carry that atom off, or where the whole molecule, if it ignored its neighbours, would fill most sites but leaves within a second, as the further step that uses that state up takes a second or no time. Where r²SCAN+rVV10 has a by-product leave within that second, its calculated exit is the further step, and gives no range. By our own criterion the inhibitor stays where a lone molecule takes the layer's form within 100 s at 100 Pa, and then can't return to the gas within a second. A form that loses an H to a metal, or an acidic one to a bare metallic nitride's N or a metal's adsorbed O (whose hop to the metal is assumed), stays instead unless it's over 0.2 eV uphill in free energy, with that H adsorbed or gone as H₂ at 0.1 Pa, and always where we lack the H's energy. The layer is then taken to be complete, unless heat removes one of its molecules, or takes one over the top of a scission on a metal (other than a β hydrogen's), within a second, which may only thin it, and the precursor then has no rate. Nor has it where a form that wouldn't last crosses such a top, or loses one of two fragments other than H, sooner than it returns to the gas. Otherwise, where no form stays the surface is taken to be clean, though a few molecules may still break there, and where only another form does, whose layer wasn't calculated, the precursor has no rate. A layer is full by our own cut-off on what a further molecule gains, and a missing molecule's site is as it was before the inhibitor came. Further bonds, cross-links and reactions of a molecule's leftover ligands are left out, and only a few sorts of loss were searched. A form that has given off a by-product is assumed not to return, though on a hydroxylated oxide it might, by taking a neighbouring OH's proton.", "the_inhibitor's_fate": {"Cu(111)": {"r²SCAN+rVV10": ["doesn't stay", "doesn't stay", "doesn't stay"], "rev-vdW-DF2": ["doesn't stay", "doesn't stay", "doesn't stay"], "optB88-vdW": ["doesn't stay", "doesn't stay", "doesn't stay"]}, "SiOCH": {"note": "These leave out its decomposition, which has no calculated rate.", "r²SCAN+rVV10": ["stays", "stays", "stays"], "rev-vdW-DF2": ["stays", "stays", "stays"], "optB88-vdW": ["stays", "stays", "stays"], "HSE06-D3(BJ)": ["stays", "stays", "stays"], "ωB97M-V": ["stays", "stays", "stays"]}}, "log10_of_the_precursor's_uptake_on_Cu(111)_over_that_on_SiOCH": {"without the inhibitor": {"r²SCAN+rVV10": [0.9, 0.7, 0.6], "rev-vdW-DF2": [0.4, 0.4, 0.9], "optB88-vdW": [0.0, 0.0, 0.0], "spread": [0.9, 0.7, 0.9]}}, "at_250_C": {"the inhibitor": "By r²SCAN+rVV10, on Cu(111) the inhibitor doesn't stay, and on SiOCH it stays. On SiOCH one more molecule would still lower the free energy, by about 0.4 eV, so a real layer may be denser, and may block better. On SiOCH the layer that we call full hides only 20% of the face, not counting any groups of the face's own. On SiOCH no rate is given for the layer's loss by heat.", "without the inhibitor": "By r²SCAN+rVV10, on Cu(111) the precursor binds by 2.7 eV and stays, and is assumed to be taken up at every collision, which is an upper limit, as any barrier on its way in is left out. On SiOCH the precursor is taken up by reacting (O–H* + Cu(dmap)₂ → O–Cu(dmap)* + Hdmap), at about 10^3 s⁻¹. Its calculated uptake is within tenfold on the two by all 3 methods. It's over 1 s⁻¹ on both by all 3 methods."}}, "run_times": {"about": "Measured hours of all the calculations that this pair draws on, most of which other records share. A card is a GPU.", "programs": ["dft", "dft", "PET-MAD-S 1.6.0", "dft-python", "simple-dftd3 1.7"], "r²SCAN+rVV10": {"core_hours": 3047.45}, "rev-vdW-DF2": {"core_hours": 122.91}, "optB88-vdW": {"core_hours": 148.78}, "HSE06-D3(BJ)": {"core_hours": 38.22, "card_hours": 0.09}, "ωB97M-V": {"core_hours": 118.83, "card_hours": 0.18}, "searches, and other runs": {"core_hours": 424.4, "card_hours": 0.13}}}